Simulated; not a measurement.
{"formula": "Ni6RhZn2", "space_group": "C2/m", "property": "magnetocrystalline anisotropy and orbital moments", "method": {"name": "r²SCAN with spin–orbit coupling, in the projected form, by second variation, summed by tetrahedra, without the spins' canting", "program": "dft", "known_error": "On 20 ferromagnetic metals in our tests, given their measured structures and orders, it had the measured easy direction for 16 and the anisotropy constant within a factor of two for 10, but another order can reverse its sign. r²SCAN has no unique form for spins that can tilt. On 60 random magnets with small cells, in the DFT code but with smearing, older PAW data and coarser k-meshes, the spin–orbit part in its multicollinear form, which we trust less, differed from the projected form's by a median of 21%, and had the other sign for 6."}, "notes": ["The anisotropy field is 2K/M, the magnetic hardness is √(K/μ₀M²), and the bound on the energy product is for a coercivity as large as that field.", "The anisotropy is for 0 K, and includes the dipolar energy. We haven't tested the orbital moments against measurements.", "An element's sites are numbered as they come in the structure.", "The remaining notes are on the crystal's structure and ground state.", "r²SCAN can give a metal moments that are too large, or that the real one lacks, and can choose the wrong order."], "values": {"anisotropy_constant_MJ_per_m3": 0.25, "anisotropy_energy_meV_per_magnetic_atom": 0.023, "easy_axis": "[304]", "hard_axis": "[3 0 −2]", "direction_is_clear_of_the_k_point_error": true, "anisotropy_field_T": 1.5, "magnetic_hardness_parameter": 1.34, "bound_on_the_energy_product_kJ_per_m3": 34, "spin_magnetisation_T": 0.41, "orbital_moments_μB": {"spins along [304]": {"Ni1": 0.04, "Ni2": 0.03, "Ni3": 0.05, "Rh": 0.048}, "spins along b": {"Ni1": 0.033, "Ni2": 0.036, "Ni3": 0.046, "Rh": 0.041}}}, "structure": {"cell": {"a": 7.993, "b": 3.561, "c": 7.616, "beta": 108.68}, "sites": [["Ni", "4i", 0.0018, 0, 0.3407], ["Ni", "4i", 0.3348, 0, 0.1166], ["Ni", "4i", 0.3372, 0, 0.4463], ["Rh", "2a", 0, 0, 0], ["Zn", "4i", 0.3281, 0, 0.7703]], "relaxed_in": "r²SCAN", "starting_structure": "a calculated one from the Alexandria database"}, "ground_state": {"method": "r²SCAN", "program": "dft", "energy_above_hull_meV_per_atom": 72, "magnetic_order": "ferromagnetic"}, "notes_on_the_results": {"notes": ["Spin–orbit coupling is added to the collinear state by second variation. In r²SCAN the spin moments within atomic spheres are Ni1 0.59, Ni2 0.59, Ni3 0.64, Rh 0.44 μB. The magnetic atoms are taken to be those of Ni1, Ni2, Ni3 and Rh.", "The easiest direction is [304]. Spins along b cost 0.0225 meV per magnetic atom more, and along [3 0 −2], the hardest, 0.0981. The barrier between the first two is K = 0.246 MJ/m³, to within about 0.058 from the k-points and how they are summed.", "In meV per magnetic atom, the energy along b less that along [304] is made of +0.0120 from spin–orbit coupling in second variation with smearing, +0.0106 from removing the smearing and −0.0002 from the dipolar fields between the atoms (without a sample's shape). Half the change in each element's spin–orbit energy is Ni +0.0110, Rh +0.0015, Zn +0.0010. That splits what two elements cause together equally between them, and would add up to the first part if second order were exact. The shares leave out what removing the smearing adds, so they are at best a rough guide to which element causes the anisotropy.", "Orbital moments are means over a site's atoms, projected on orthogonalised (Löwdin) atomic orbitals, in second variation, and positive where parallel to the atom's spin.", "The dipolar part is summed over the spin density of the run without spin–orbit coupling. It leaves out each atom's field on itself, taking an atom to be all the points that lie nearest to it.", "In its projected form, r²SCAN sees the spin density only along the direction that is being tested, so a tilt of the spins away from that direction has no exchange field. Symmetry lets the spins cant when they lie along some of these directions. The projected form leaves out the energy of that canting, which can exceed the whole anisotropy, and reverse its sign.", "The finest k-mesh has 11,664 points. The directions' energies are summed on it by tetrahedra, which have no smearing but converge more slowly with the k-mesh. The density, the spin and orbital moments and the elements' shares have a Gaussian smearing of 0.1 eV. The PAW data and the cutoff, of 528 eV, are the defaults of the DFT code."]}, "run_times": {"this_property": ["r²SCAN single point (9 atoms, 432 k-points, spin-polarised): 45 s on 8 vCPUs (Intel Xeon).", "NumPy and SciPy, dipolar sum over the spin density: 4 s on 8 vCPUs (Intel Xeon).", "r²SCAN single point with force-theorem magnetic anisotropy, continued from the converged state, 2 runs (9 atoms, 432 k-points, spin-polarised): 6.9 min (3,456-point k-mesh for the non-self-consistent bands) and 15 min (11,664-point k-mesh for the non-self-consistent bands) on 8 vCPUs (Intel Xeon).", "Together these used 3.0 vCPU-hours."]}}